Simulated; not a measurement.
{"formula": "Sc4HfAl5", "space_group": "P4/mmm", "property": "altermagnetism and spin splitting", "method": {"name": "r²SCAN", "program": "dft", "known_error": "Its classing of a given order agreed with a second analysis for all 137 antiferromagnets in our tests, so it is as sure as the calculated order and structure."}, "notes": ["The values leave out spin–orbit coupling."], "caution": "The crystal's structure or ground state is in some doubt; see the notes after the results.", "values": {"is_altermagnet": false, "largest_spin_moment_within_a_sphere_μB": 0.26}, "structure": {"cell": {"a": 3.037, "c": 20.793}, "sites": [["Sc", "2g", 0, 0, 0.1991], ["Sc", "2g", 0, 0, 0.3996], ["Hf", "1a", 0, 0, 0], ["Al", "1d", 0.5, 0.5, 0.5], ["Al", "2h", 0.5, 0.5, 0.0979], ["Al", "2h", 0.5, 0.5, 0.2994]], "relaxed_in": "r²SCAN", "starting_structure": "a calculated one from the Alexandria database"}, "ground_state": {"method": "r²SCAN", "program": "dft", "energy_above_hull_meV_per_atom": 22, "magnetic_order": "antiferromagnetic", "kind_of_order_is_decided_in_this_method": false}, "notes_on_the_results": {"notes": ["In the calculated order, spins are parallel out to 3.04 Å, and opposed in all of the Sc1–Sc2 pairs at 4.17 Å and in all of the Sc2–Sc2 pairs at 4.17 Å. An element's sites are numbered as they come in the structure. The real crystal's pattern can be another.", "It isn't an altermagnet, since an inversion takes one spin's atoms to the other's, which makes the two spins' bands the same at every k-point. None of the orders that were searched is one.", "The remaining notes are on the crystal's structure and ground state.", "The magnetic order is undecided, since the lowest states are too close to rank with confidence. DFT often gives a metal weak moments that the real one lacks, so this one's may not be real."]}}